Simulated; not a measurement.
{"formula": "LiAl", "space_group": "Fd-3m", "property": "relaxed structure and ground state", "method": {"name": "r²SCANh", "program": "dft", "in_general": "The crystal is relaxed with density functional theory in a plane-wave PAW code, using r²SCANh, a hybrid of r²SCAN with a tenth of exact exchange, with spin. DFT starts from a learned potential's guess (PET-MAD or PET-OMat) where that lies near the starting structure, and from the starting structure too where the guess goes far. A few collinear magnetic orders are tried wherever a moment survives, and the relaxation keeps the starting symmetry unless such an order lowers it. All this is at 0 K, for perfectly ordered crystals, without zero-point energy, spin–orbit coupling, a Hubbard U or long-range dispersion forces. Here r²SCAN relaxes each crystal first and searches its magnetic orders. r²SCANh then relaxes it again on a coarser k-mesh, and its energy is corrected to the usual mesh by the change that r²SCAN shows between the two. That leaves an error of about 2 meV per atom in an insulator, and up to 20 in a metal. Where both functionals give a crystal no moments and a gap of over 0.15 eV, and r²SCAN shows that the coarser mesh displaces its structure, that is corrected in the same way."}, "notes": ["r²SCANh began from r²SCAN's result, and ran on a coarser k-mesh. Its energy is corrected to the usual mesh by the change that r²SCAN shows between the two, which in a metal leaves it uncertain by 5 to 20 meV per atom."], "structure": {"origin_choice": 2, "cell": {"a": 6.332}, "sites": [["Li", "8a", 0.125, 0.125, 0.125], ["Al", "8b", 0.375, 0.375, 0.375]], "relaxed_in": "r²SCANh", "starting_structure": "a calculated one from the Materials Project", "before_relaxation": {"space_group": "Fd-3m", "origin_choice": 2, "cell": {"a": 6.327}, "sites": [["Li", "8a", 0.125, 0.125, 0.125], ["Al", "8b", 0.375, 0.375, 0.375]]}}, "values": {"volume_Å3_per_atom": 15.87, "density_g_per_cm3": 1.77, "formation_energy_eV_per_atom": -0.204, "band_gap_eV": 0.0, "magnetic_order": "none"}, "notes_on_the_results": {"notes": ["Relaxed LiAl: space group Fd-3m, 4 atoms in the primitive cell, 15.87 Å³ per atom, 1.77 g/cm³", "Neighbours: Li has 4 Li at 2.74 Å and 10 Al (4 at 2.74 and 6 at 3.17 Å). Al has 10 Li (4 at 2.74 and 6 at 3.17 Å) and 4 Al at 2.74 Å.", "Formation energy: −0.204 eV per atom, from bcc Li (space group Im-3m) and fcc Al (space group Fm-3m).", "Magnetism: no moments.", "r²SCAN had relaxed the crystal to 15.95 Å³ per atom.", "Band gap (r²SCANh): none, so it is a metal."]}, "run_times": {"this_calculation": ["r²SCAN single point, 5 runs (4 atoms): from 3 s (8×8×8 k-mesh, light settings) to 12 s (15×15×15 k-mesh) on 4 vCPUs, summing to 31 s.", "r²SCAN relaxation, 2 runs (4 atoms, 4 steps): 3 s (9×9×9 k-mesh) and 4 s (15×15×15 k-mesh) on 4 vCPUs (AMD EPYC).", "r²SCANh relaxation (4 atoms, 7×7×7 k-mesh, 3 steps): 36 s on 16 vCPUs (Intel Xeon).", "Together these used 12 vCPU-minutes."]}}